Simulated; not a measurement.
{"formula": "Bi2MoO6", "space_group": "Cmce", "property": "surface energy and band edges", "of": {"face": "(0 2 1)", "terminations": ["Bi, with 2 O at 0.16 Å, 2 O at 0.33 Å and BiO at 0.83 Å beneath it as cut", "O, with Mo at 1.34 Å beneath it as cut"]}, "method": {"name": "r²SCAN on a slab", "program": "dft"}, "notes": ["The cut isn't flat, but goes round some atoms.", "The cut breaks 9.4 Bi–O (2.37 to 2.40 Å) and 3.8 Mo–O (1.93 Å) bonds per nm², besides 3.8 Bi–O (2.90 Å) contacts, for the two new faces together.", "The slab's two sides differ, so its energy and stress are their means, and any pair of numbers is in the order of the terminations.", "The slab is bare and stoichiometric. A learned potential (PET-OMat) chose its cut and starting positions, from which r²SCAN relaxed it, with its middle held.", "The values leave out spin–orbit coupling.", "The remaining notes are on the crystal's structure and ground state.", "A real form can lie above another if it is made at high pressure or temperature. DFT can also misrank two forms, as r²SCAN puts rutile above anatase, and hcp Co above bcc.", "The ground state's two gaps alone don't show whether spin–orbit coupling has inverted the bands."], "caution": "Some of these results are doubtful; see the notes after them.", "values": {"mean_surface_energy_J_per_m2": null, "ionisation_energy_eV": null, "electron_affinity_eV": null}, "structure": {"cell": {"a": 5.374, "b": 16.632, "c": 5.387}, "sites": [["Bi", "8f", 0, 0.1726, 0.4769], ["Mo", "4a", 0, 0, 0], ["O", "8e", 0.25, 0.2499, 0.25], ["O", "8e", 0.25, 0.4813, 0.25], ["O", "8f", 0, 0.1099, 0.0766]], "relaxed_in": "r²SCAN", "starting_structure": "a calculated one from the Materials Project", "slab": {"atoms": 90, "thickness_A": 22.6, "surface_cell": {"a": 5.37, "b": 10.27, "gamma": 105.2}}}, "ground_state": {"method": "r²SCAN", "program": "dft", "energy_above_hull_meV_per_atom": 59, "magnetic_order": "none"}, "notes_on_the_results": {"notes": ["More than 3.5 Å below the face, neighbouring atoms move 0.5 Å against each other as the slab relaxes, so it may no longer be a piece of this crystal. So its figures are unreliable, and none is given as a value.", "The remaining notes are on the crystal's structure and ground state.", "The crystal lies 59 meV per atom above another structure of this formula, a measured one (COD 9011351) in space group Pca2_1.", "In r²SCAN, a gap as narrow as this crystal's is often half the real one, or less."], "on_the_method": {"known_error": "None applies, since it gives no value."}}, "run_times": {"this_property": ["The learned potential PET-OMat, first guess at the structure, which DFT may not use (18 atoms): 9 s on 4 vCPUs (AMD EPYC).", "The learned potential PET-OMat, screening and relaxations of candidate slabs, 3 runs (at most 128 atoms): from 3.1 min (1 face) to 9.1 min (14 faces) on 16 vCPUs (AMD EPYC), summing to 18 min.", "r²SCAN relaxation in a fixed cell, 7 runs (cell with vacuum): from 50 s (36 atoms, 15 k-points, 9 steps) to 5.5 min (90 atoms, 28 k-points, 9 steps) on 16 vCPUs (AMD EPYC), summing to 15 min.", "r²SCAN single point, 10 runs: from 37 s (54 atoms, 18 k-points, cell with vacuum) to 8.3 min (90 atoms, 66 k-points, cell with vacuum) on 16 vCPUs, summing to 27 min.", "r²SCAN single point, 4 runs: from 18 s (18 atoms, 162 k-points) to 39 s (36 atoms, 6 k-points, cell with vacuum) on 4 vCPUs, summing to 1.9 min.", "r²SCAN single point with band energies, 2 runs (cell with vacuum): 75 s (54 atoms, 24 k-points, bands at 22 k-points) and 2.3 min (90 atoms, 18 k-points, bands at 18 k-points) on 16 vCPUs (AMD EPYC).", "r²SCAN single point with band energies, 2 runs (18 atoms, bands at 1 k-point): 8 s (75 k-points) and 9 s (72 k-points) on 4 vCPUs (Intel Xeon).", "HSE06 single point with band energies (18 atoms, 75 k-points, bands at 3 k-points): 39 s on 16 vCPUs (AMD EPYC).", "HSE06 single point, 2 runs: 69 s (18 atoms, 75 k-points) and 7.5 min (36 atoms, 6 k-points, cell with vacuum) on 16 vCPUs (AMD EPYC).", "Together these used 20 vCPU-hours.", "These runs were for 4 cuts of its faces together."]}}